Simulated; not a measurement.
{"formula": "YScPdZn", "space_group": "F-43m", "property": "orbital make-up of the electronic states", "method": {"name": "r²SCAN, with Löwdin's projections of the states", "program": "our DFT code", "known_error": "In our tests on 61 crystals, our DFT code and VASP agreed within 0.05 eV on a centre and 1 point on a share nine times in ten, but another choice of orbitals often changes a share by 10 to 60% of itself, and typically moves a centre by 0.1 eV, or by 0.3 for an early metal's d and 0.7 for a metal's p."}, "notes": ["Our DFT code projects the states on free atoms' orbitals, made orthogonal by Löwdin's method, and our own script averages over energy, so counts and shares are approximate.", "A shell's centre is the mean energy of the middle 80% of its filled states, over all its element's atoms, and its marks are the means around their 10% and 90% points. Its count includes its share of the bonds, so a formally empty shell has one too.", "In our tests against measurement (in arXiv:1505.05245 and arXiv:2007.11150), r²SCAN put the d states of Zn and Cd 1.6 to 3.2 eV too high.", "Energies are from the Fermi level, and states are counted down to −12 eV, or −17 for Y 4d, Sc 3d and Zn 3d. A shell may have gaps between its marks, so its centre is a mean and needn't be a level. Weight in a distant band can pull a mark far out, and the centre too.", "Densities of states are of both spins, and are converged to about 5%, except beside narrow peaks and in dips. Those at the Fermi level are averaged over about 0.1 eV, so beside a steep edge they take in its tail.", "The rest of the states lies in shells that aren't named, such as most elements' outer s, or in no orbital, as between the atoms. Most metals' empty p shells aren't projected on, so their neighbours' counts and shares take in part of that weight.", "The d shells of Y and Sc are wide enough to take in part of the neighbours' states, so their weight in the filled states and at the Fermi level can be too high."], "structure": {"cell": {"a": 6.855}, "sites": [["Y", "4a", 0, 0, 0], ["Sc", "4b", 0.5, 0.5, 0.5], ["Pd", "4c", 0.25, 0.25, 0.25], ["Zn", "4d", 0.75, 0.75, 0.75]], "relaxed_in": "r²SCAN", "starting_structure": "a calculated one from the Alexandria database"}, "values": {"filled_shells": {"Y 4d": {"electrons_per_atom": 2.4, "centre_eV": -2.11, "lower_mark_eV": -4.7, "upper_mark_eV": -0.4}, "Sc 3d": {"electrons_per_atom": 1.8, "centre_eV": -1.78, "lower_mark_eV": -4.2, "upper_mark_eV": -0.3}, "Pd 4d": {"electrons_per_atom": 9.3, "centre_eV": -3.42, "lower_mark_eV": -3.9, "upper_mark_eV": -2.6}, "Zn 3d": {"electrons_per_atom": 9.9, "centre_eV": -7.36, "lower_mark_eV": -7.4, "upper_mark_eV": -7.3}}, "states_at_the_fermi_level_per_eV_per_atom": 0.56, "mean_states_per_eV_per_atom_in_ranges_from_the_fermi_level": {"−1.5 to 0 eV": 0.59, "−0.3 to 0 eV": 0.58, "0 to 0.3 eV": 0.57, "0 to 1.5 eV": 1.01}, "shares_at_the_fermi_level_percent": {"Sc 3d": 31, "Y 4d": 28, "Pd 4d": 8, "the rest": 32}, "states_at_the_fermi_level_per_eV_per_atom_of_its_element": {"Y 4d": 0.63, "Sc 3d": 0.69, "Pd 4d": 0.18, "Zn 3d": 0.009}}, "ground_state": {"method": "r²SCAN", "program": "our DFT code", "energy_above_hull_meV_per_atom": 55, "magnetic_order": "none"}, "notes_on_the_results": {"notes": ["Within 1.5 eV of the Fermi level the density of states, per eV and atom and averaged over about 0.1 eV, is highest (2.07) at +0.75 eV. It stays above half of that from +0.58 to +0.93 eV. Within 1.5 eV of the Fermi level it is lowest (0.21) at +1.05 eV."]}, "run_times": {"this_property": ["Our DFT code, r²SCAN single point with density of states (4 atoms, 9×9×9 k-mesh, 17×17×17 k-mesh for the density of states): 37 s on 4 vCPUs (Intel Xeon)."]}}